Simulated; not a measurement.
{"formula": "Ba2MgPtAu", "space_group": "P4/nmm", "property": "plasma frequency and Fermi velocity", "method": {"name": "r²SCAN", "program": "The DFT code and BoltzTraP2 26.3.1", "known_error": "In our tests on 28 metals, its plasma frequencies missed the measured ones by 13% in the median and were mostly too high, most of all in the magnets Fe and FeSn, at 1.7 and 2.6 times the measured."}, "notes": ["BoltzTraP2 interpolated the bands from 1080 irreducible k-points. The sums over the Fermi surface are at 300 K, without spin–orbit coupling. The plasma frequency is Drude's, unscreened. All electrons are taken to have one mean free path λ, which isn't calculated. Correlations that make electrons heavier are left out."], "structure": {"origin_choice": 2, "cell": {"a": 4.508, "c": 15.67}, "sites": [["Ba", "2c", 0.25, 0.25, 0.1973], ["Ba", "2c", 0.25, 0.25, 0.5955], ["Mg", "2a", 0.75, 0.25, 0], ["Pt", "2c", 0.25, 0.25, 0.3913], ["Au", "2c", 0.25, 0.25, 0.8974]], "relaxed_in": "r²SCAN", "starting_structure": "a calculated one from the Alexandria database"}, "values": {"plasma_frequency_eV": 3.06, "rms_fermi_velocity_1e5_m_per_s": 4.22, "resistivity_times_mean_free_path_1e-16_ohm_m2": 25.2, "lowest_plasma_frequency_eV": 1.55, "highest_plasma_frequency_eV": 3.59, "resistivity_times_mean_free_path_along_best_axis_1e-16_ohm_m2": 19.0, "resistivity_times_mean_free_path_along_worst_axis_1e-16_ohm_m2": 72.2}, "ground_state": {"method": "r²SCAN", "program": "dft", "energy_above_hull_meV_per_atom": 57, "magnetic_order": "none"}, "notes_on_the_results": {"notes": ["The plasma frequency is 3.59 eV in the ab plane and 1.55 along c, with a root mean square of 3.06. On their own k-mesh, these sums have 0.64 states per eV and atom at the Fermi level.", "The resistivity times λ is 19.0 × 10⁻¹⁶ Ω m² in the ab plane and 72.2 along c, with a harmonic mean of 25.2."]}, "run_times": {"this_property": ["r²SCAN single point with band energies (10 atoms, 144 k-points, bands at 40 k-points): 25 s on 4 vCPUs (AMD EPYC).", "r²SCAN single point with band energies, 8 runs (10 atoms, 144 k-points): from 11 s (bands at 84 k-points) to 34 s (bands at 320 k-points) on 16 vCPUs (AMD EPYC), summing to 3.2 min.", "BoltzTraP2, band interpolation and Boltzmann transport, 5 runs (10 atoms, 5 bands): from 3 s (40 irreducible k-points) to 9 s (1,080 irreducible k-points) on 4 vCPUs (AMD EPYC), summing to 24 s.", "Together these used 54 vCPU-minutes."]}}